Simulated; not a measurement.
{"formula": "Pr2Fe2O3S2", "space_group": "I4/mmm", "property": "Bader charges", "method": {"name": "r²SCAN, with Bader's analysis of the density", "program": "our DFT code", "known_error": "In our tests on ten compounds of lanthanides with 4f in the core, our DFT code's charge on the lanthanide was 0.03 to 0.08 e higher than VASP's, and no other element's differed by more."}, "notes": ["A Bader charge is not an oxidation state: in a salt it's usually smaller, and in an alloy it also counts how the atoms share the space.", "Our own script averages the atoms' charges, and gives any maximum of the density on a bond between two like atoms of a non-metal or metalloid to those atoms.", "The remaining notes are on the crystal's structure and ground state.", "Pr is calculated as trivalent, with its 4f electrons held in the core, so their moment and levels are left out. Its PAW file is pslibrary's, regenerated with an added f projector that was set by agreement with VASP.", "Pr's filled 4f level can really lie above the anions' bands, and narrow the gap greatly.", "r²SCAN can choose the wrong magnetic order, or give one to a crystal that really has none.", "r²SCAN puts the magnetic metals Cr, Fe and Co too low in energy beside many of their compounds, so this crystal's energy above the hull may be too high."], "caution": "The crystal's structure or ground state is in some doubt; see the notes after the results.", "structure": {"cell": {"a": 4.009, "c": 17.925}, "sites": [["Pr", "4e", 0, 0, 0.1815], ["Fe", "4c", 0, 0.5, 0], ["O", "2a", 0, 0, 0], ["O", "4d", 0, 0.5, 0.25], ["S", "4e", 0, 0, 0.4069]], "relaxed_in": "r²SCAN", "starting_structure": "a calculated one from the Materials Project"}, "values": {"mean_charges_e": {"Pr": 2.14, "Fe": 1.19, "O": -1.37, "S": -1.28}, "mean_basin_volumes_Å3": {"Pr": 17.9, "Fe": 10.3, "O": 12.7, "S": 24.8}}, "ground_state": {"method": "r²SCAN", "program": "our DFT code", "energy_above_hull_meV_per_atom": 55, "magnetic_order_without_4f_moments": "antiferromagnetic"}, "notes_on_the_results": {"notes": ["The remaining notes are on the crystal's structure and ground state.", "Without a U, the gap in r²SCAN of a compound with moments on an open d shell can be several times too narrow."]}, "run_times": {"this_property": ["Our DFT code, r²SCAN single point with Bader charges (36 atoms, 75 k-points, spin-polarised): 43 s on 16 vCPUs (AMD EPYC)."]}}